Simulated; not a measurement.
{"formula": "NbNiRuZn", "space_group": "I-4m2", "property": "relaxed structure and formation energy", "method": {"name": "r²SCAN", "program": "dft", "known_error": "On alloys and other crystals with few anions or none in our tests, it missed measured formation enthalpies by 0.05 eV per atom and volumes by 1.5% on average. Its competing phases and elements may have used any of our builds. Put on one zero, their energies agreed within 0.13 meV per atom in nine of ten, but about one magnetic run in fifty ended in another state."}, "notes": ["A learned potential took the relaxation's first steps, and DFT finished it. No distortion of lower symmetry was looked for, except any that an order of spins or orbitals brings, so the crystal may be unstable against one.", "The hull is built from a list of measured and predicted phases of these elements, in the same method. Most of those were relaxed by a learned potential and then loosely by DFT, which in a few left the potential's cell as it was.", "In our tests the cohesive energies of 22 transition metals missed by 0.4 eV per atom on average, and a compound carries its elements' errors in proportion.", "The states at the Fermi level are averaged over about 0.1 eV.", "Our list of phases has no other structure of this formula, so none was compared."], "values": {"formation_energy_eV_per_atom": -0.269, "energy_above_hull_meV_per_atom": 42, "cohesive_energy_eV_per_atom": 4.98, "band_gap_eV": 0.0, "states_at_fermi_level_per_eV_per_atom": 0.37, "unenhanced_sommerfeld_coefficient_mJ_per_K2_per_mol_of_atoms": 0.86, "density_g_per_cm3": 9.58, "volume_Å3_per_atom": 13.79, "magnetic_order": "none", "dimensions_of_bonding": 3, "is_polar": false, "nearest_neighbours_Å": {"Nb–Ni": 2.64, "Nb–Ru": 2.64, "Ni–Zn": 2.64}, "neighbours": {"Nb": "4 Ni at 2.64 Å, 4 Ru at 2.64 Å and 4 Zn at 2.83 Å [cuboctahedron]", "Ni": "4 Nb at 2.64 Å, 4 Zn at 2.64 Å and 4 Ru at 2.83 Å [cuboctahedron]", "Ru": "4 Nb at 2.64 Å, 4 Zn at 2.64 Å and 4 Ni at 2.83 Å [cuboctahedron]", "Zn": "4 Ni at 2.64 Å, 4 Ru at 2.64 Å and 4 Nb at 2.83 Å [cuboctahedron]"}, "shortest_distances_of_other_pairs_Å": {"Nb–Nb": 4.0, "Ni–Ni": 4.0, "Ru–Ru": 4.0, "Zn–Zn": 4.0}, "lowest_mixture_of_other_formulas": [{"formula": "Nb3Ru4Zn", "space_group": "I4/mmm", "share_of_atoms": 0.5, "formation_energy_eV_per_atom": -0.362, "structure_is_by_analogy": true}, {"formula": "NbNi5Zn2", "space_group": "I4/mmm", "share_of_atoms": 0.3, "formation_energy_eV_per_atom": -0.269, "structure_is_from": "Alexandria"}, {"formula": "NiZn", "space_group": "P4/mmm", "share_of_atoms": 0.125, "formation_energy_eV_per_atom": -0.254, "structure_is_from": "the Materials Project"}, {"formula": "NbZn2", "space_group": "P6_3/mmc", "share_of_atoms": 0.075, "formation_energy_eV_per_atom": -0.232, "structure_is_from": "the Materials Project"}], "energy_above_that_mixture_meV_per_atom": 42}, "structure": {"cell": {"a": 3.999, "c": 6.897}, "sites": [["Nb", "2a", 0, 0, 0], ["Ni", "2c", 0, 0.5, 0.25], ["Ru", "2d", 0, 0.5, 0.75], ["Zn", "2b", 0, 0, 0.5]], "relaxed_in": "r²SCAN", "before_relaxation": {"source": "a calculated one from the Alexandria database", "space_group": "I-4m2", "cell": {"a": 3.99, "c": 7.145}, "sites": [["Nb", "2a", 0, 0, 0], ["Ni", "2c", 0, 0.5, 0.25], ["Ru", "2d", 0, 0.5, 0.75], ["Zn", "2b", 0, 0, 0.5]]}}, "notes_on_the_results": {"notes": ["The formation energy is relative to bcc Nb, ferromagnetic fcc Ni, hcp Ru and hcp Zn.", "No lower state came from starting with parallel or opposed spins."]}, "run_times": {"relaxation_and_ground_state": ["The learned potential PET-OMat, first guess at the structure, which DFT may not use (4 atoms): 7 s on 4 vCPUs (Intel Xeon).", "r²SCAN single point, 8 runs: from 7 s (4 atoms, 144 k-points, spin-polarised) to 41 s (8 atoms, 300 k-points, spin-polarised, light settings) on 4 vCPUs, summing to 2.5 min.", "r²SCAN relaxation (4 atoms, 800 k-points, 5 steps): 15 s on 4 vCPUs (Intel Xeon).", "r²SCAN relaxation (4 atoms, 3,888 k-points, 5 steps): 10 s on 16 vCPUs (AMD EPYC).", "r²SCAN single point with band energies (4 atoms, 800 k-points, bands at 336 k-points): 13 s on 4 vCPUs (AMD EPYC).", "Together these used 15 vCPU-minutes."]}}